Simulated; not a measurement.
{"formula": "NaLi5Br6", "space_group": "C2/m", "property": "relaxed structure and formation energy", "method": {"name": "r²SCAN", "program": "dft", "known_error": "On oxides and halides in our tests, it missed measured formation enthalpies by 0.07 eV per atom and volumes by 1% on average. Its competing phases and elements may have used any of our builds. Put on one zero, their energies agreed within 0.13 meV per atom in nine of ten, but about one magnetic run in fifty ended in another state."}, "notes": ["A learned potential took the relaxation's first steps, and DFT finished it. No distortion of lower symmetry was looked for, except any that an order of spins or orbitals brings, so the crystal may be unstable against one.", "The hull is built from a list of measured and predicted phases of these elements, in the same method. Most of those were relaxed by a learned potential and then loosely by DFT, which in a few left the potential's cell as it was.", "A label such as Li1 counts that element's sites, in the structure's order.", "The formation energy is relative to bcc Na, bcc Li and solid Br₂.", "Our list of phases has no other structure of this formula, so none was compared.", "The gap of a halide in r²SCAN is typically 25 to 35% too narrow, by our tests."], "structure": {"cell": {"a": 6.819, "b": 11.823, "c": 6.811, "beta": 109.44}, "sites": [["Na", "2a", 0, 0, 0], ["Li", "2d", 0, 0.5, 0.5], ["Li", "4g", 0, 0.3323, 0], ["Li", "4h", 0, 0.1674, 0.5], ["Br", "4i", 0.258, 0, 0.7396], ["Br", "8j", 0.2418, 0.3274, 0.7461]], "relaxed_in": "r²SCAN", "before_relaxation": {"source": "a calculated one from the Alexandria database", "space_group": "C2/m", "cell": {"a": 6.865, "b": 11.909, "c": 6.856, "beta": 109.49}, "sites": [["Na", "2a", 0, 0, 0], ["Li", "2d", 0, 0.5, 0.5], ["Li", "4g", 0, 0.3316, 0], ["Li", "4h", 0, 0.167, 0.5], ["Br", "4i", 0.2587, 0, 0.7382], ["Br", "8j", 0.2408, 0.3266, 0.746]]}}, "values": {"formation_energy_eV_per_atom": -1.739, "energy_above_hull_meV_per_atom": 14, "cohesive_energy_eV_per_atom": 3.15, "band_gap_eV": 5.64, "gap_is_direct": true, "least_direct_gap_eV": 5.64, "density_g_per_cm3": 3.44, "volume_Å3_per_atom": 21.57, "magnetic_order": "none", "dimensions_of_bonding": 3, "is_polar": false, "nearest_neighbours_Å": {"Li–Br": 2.68, "Na–Br": 2.87}, "neighbours": {"Na": "6 Br (4 at 2.87 and 2 at 2.88 Å) [NaBr₆ octahedron]", "Li1": "6 Br (2 at 2.68 and 4 at 2.80 Å) [LiBr₆ octahedron, angles 87 to 93°]", "Li2": "6 Br (4 at 2.76 and 2 at 2.80 Å) [LiBr₆ octahedron]", "Li3": "6 Br (2 at 2.69, 2 at 2.79 and 2 at 2.81 Å) [LiBr₆ octahedron]", "Br1": "5 Li (1 at 2.68, 2 at 2.79 and 2 at 2.80 Å) and 1 Na at 2.88 Å", "Br2": "5 Li at 2.69 to 2.81 Å and 1 Na at 2.87 Å"}, "shortest_distances_of_other_pairs_Å": {"Li–Li": 3.92, "Na–Li": 3.93}, "lowest_mixture_of_other_formulas": [{"formula": "LiBr", "space_group": "P6_3mc", "share_of_atoms": 0.833, "formation_energy_eV_per_atom": -1.743, "structure_is_from": "the Materials Project"}, {"formula": "NaBr", "space_group": "Fm-3m", "share_of_atoms": 0.167, "formation_energy_eV_per_atom": -1.807, "structure_is_from": "the Materials Project"}], "energy_above_that_mixture_meV_per_atom": 14}, "notes_on_the_results": {"notes": ["Through its 6 Br, Na shares edges with 12 Li, and corners with 6 Li. Through their 6 Br, Li1 and Li3 each share edges with 2 Na and 10 Li, and corners with 2 Na and 4 Li (Li–Br–Li 176 to 177°). Through its 6 Br, Li2 shares edges with 3 Na and 9 Li, and corners with 6 Li (Li–Br–Li 176 to 177°).", "The LiBr in the mixture lies 7 meV per atom below its usual form, which is in space group Fm-3m (COD 9008664).", "The relaxed crystal is itself among the listed phases, one from Alexandria.", "No moments survive from a start with parallel spins.", "The band gap is direct, at Γ."]}, "run_times": {"relaxation_and_ground_state": ["The learned potential PET-MAD, first guess at the structure, which DFT may not use (12 atoms): 9 s on 4 vCPUs (Intel Xeon).", "r²SCAN single point, 2 runs (12 atoms): 11 s (36 k-points, spin-polarised) and 14 s (180 k-points) on 4 vCPUs (Intel Xeon).", "r²SCAN relaxation (12 atoms, 36 k-points, 4 steps): 11 s on 4 vCPUs (Intel Xeon).", "r²SCAN single point with band energies (12 atoms, 36 k-points, bands at 68 k-points): 3 s on 16 vCPUs (AMD EPYC).", "r²SCAN single point with band energies, 3 runs (12 atoms, 36 k-points): from 13 s (bands at 27 k-points) to 14 s (bands at 32 k-points) on 4 vCPUs (Intel Xeon), summing to 40 s.", "Together these used 6.5 vCPU-minutes."]}}